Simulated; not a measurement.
{"material": "WAl4", "space_group": "Cm (8)", "method": "Plane-wave PAW DFT in our DFT code, on a perfect, fully ordered crystal, which may really be disordered, or stable only at another pressure or temperature. The main method, r²SCAN, relaxed it at 0 K within its space group, and searched its primitive cell for a lower electronic or magnetic state. Its Fermi surface is in r²SCAN, PBEsol, LAK (the meta-GGA of Lebeda, Aschebrock and Kümmel), HSE06 and r²SCAN with spin–orbit coupling, all from that structure and any moments, with no further search. Spin–orbit coupling is left out unless it's named. The interpolated bands were cut into sheets at a row of energies, for a thermal mean at 295 K, and Chambers's formula was summed over the electrons' semiclassical orbits on them, without magnetic breakdown. Except in any section on phonons, the scattering isn't calculated. Every state is assumed to have either the same mean free path λ or the same relaxation time, whose size then cancels from the weak-field Hall coefficient.", "definitions": "The Hall tensor R is that of E = (R B) × J, and is negative for electrons. Its mean is a third of its trace. The Hall density is 1/|eR|, from that mean, and counts the carriers only for a single round pocket. ρλ is the resistivity times an equal path, and its mean is that of the mean conductivity. The Hall mobility is the size of the mean R over the mean resistivity, so in an anisotropic metal it mixes directions. It's left out where the anisotropy is extreme, or puts it above the mobility for every choice of axes. The ballistic conductance is per area of the named plane. x lies along a, y in the plane of a and b, and z at right angles to both.", "tests": "Our tests, as shares of a Hall tensor's largest component (or of 0.5e-10 m³/C, if that is more), for assumed scattering: in the main method, finer meshes and sheets moved about 4,000 metals' tensors at 0 K by a median 0.3%, about one in 100 by over 10%, and the worst by 56%. Our own sum over the triangles stands in for the orbits where the usual sheets failed, where ρλ differs over tenfold between directions, or where the tensors at 0 and 295 K lie very far apart. In PBEsol, VASP with BoltzTraP2 repeated 131 cells of up to 8 atoms within a median 2.5% for equal paths and 5% for equal times, though a tenth were over about 20% off, and the worst 73%. The finer settings moved the mean transverse magnetoresistance at 100 T nm by a median 0.3% of itself and up to 20%, where it's over 0.001%. HSE06's k-mesh is twice as coarse as the others', and neither it nor the phonons' meshes were tested.", "lab_check": "Our Hall coefficients missed their lab check, which was fixed beforehand for equal paths. In 15 nonmagnetic compounds at room temperature, two of them silicides and none an aluminide, the main method's differed from the measured ones by a median 59%, with one sign wrong, and 5 of 14 elements' signs were wrong too. For equal times the compounds' differed by 57%, with no sign wrong. With the phonons' own scattering they differed by 39%, with no sign wrong, in the 14 that gave a value. Most of the measurements are of films or were read off figures, and three doubtful ones were left out. Other studies of three of our worst misses, which we looked for only afterwards, differ from those used by up to tenfold and lie nearer to ours, so these figures may overstate our errors up to twofold.", "series": ["The Al–W system: Hall coefficients"], "doubts": ["Some of these results are doubtful; see the notes after them."], "with_the_phonons'_scattering": "Its phonons weren't calculated, so its stability is unchecked too.", "Hall_coefficient_at_295_K_for_assumed_scattering_1e-10_m3_C": {"r²SCAN": {"equal_mean_free_paths": {"xx": 6.87, "xz": -0.261, "yy": -2.11, "zx": 0.274, "zz": 8.48, "mean": 4.41}, "equal_relaxation_times": {"xx": 0.622, "xz": 2.97, "yy": -11.9, "zx": 1.67, "zz": -2.61, "mean": -4.63}}, "PBEsol": {"equal_mean_free_paths": {"xx": 7.31, "xz": -0.217, "yy": -1.6, "zx": 0.247, "zz": 8.73, "mean": 4.82}, "equal_relaxation_times": {"xx": 0.107, "xz": 3.09, "yy": -12.1, "zx": 2.0, "zz": -2.35, "mean": -4.79}}, "LAK": {"equal_mean_free_paths": {"xx": 5.41, "xz": -1.05, "yy": -2.42, "zx": 0.075, "zz": 8.95, "mean": 3.98}, "equal_relaxation_times": {"xx": -1.14, "xz": 2.71, "yy": -11.6, "zx": 1.71, "zz": -3.54, "mean": -5.42}}, "HSE06": {"equal_mean_free_paths": {"xx": 6.25, "xz": -0.542, "yy": -4.23, "zx": 0.139, "zz": 8.33, "mean": 3.45}, "equal_relaxation_times": {"xx": 0.728, "xz": 2.71, "yy": -13.4, "zx": 0.911, "zz": -3.75, "mean": -5.46}}, "r²SCAN with spin–orbit coupling": {"equal_mean_free_paths": {"xx": 3.51, "xz": -0.662, "yy": -2.79, "zx": 1.06, "zz": 8.54, "mean": 3.09}, "equal_relaxation_times": {"xx": 0.754, "xz": 0.971, "yy": -11.6, "zx": 0.225, "zz": -1.23, "mean": -4.02}}}, "its_mean_for_equal_paths": {"sign": "All 5 methods with a value have it positive, though they share that assumption.", "range_across_methods_1e-10_m3_C": 1.73, "as_percent_of_their_mean_size": 44.0, "equal_times_give_the_opposite_sign_in": ["r²SCAN", "PBEsol", "LAK", "HSE06", "r²SCAN with spin–orbit coupling"]}, "by_band_in_r²SCAN_for_equal_paths": {"about": "The bands near the Fermi level, upwards in energy, but for those with next to no part. Two that a screw axis sticks together on a face of the zone count as one.", "bands": [{"percent_of_the_conductivity": 0.0, "part_of_the_mean_Hall_coefficient_1e-10_m3_C": 0.023}, {"percent_of_the_conductivity": 4.3, "part_of_the_mean_Hall_coefficient_1e-10_m3_C": 1.81}, {"percent_of_the_conductivity": 55.1, "part_of_the_mean_Hall_coefficient_1e-10_m3_C": 5.42}, {"percent_of_the_conductivity": 40.6, "part_of_the_mean_Hall_coefficient_1e-10_m3_C": -2.84}]}, "magnetoresistance": {"about": "The rise of the resistivity in a field, in % and to no finer than 0.001, for equal paths. It depends only on the field times the path. A mean is over fields and currents along x, y and z. These values have no lab check.", "transverse_mean": {"r²SCAN": {"100 T nm": 1.2, "1000 T nm": 40.0}, "PBEsol": {"100 T nm": 1.3, "1000 T nm": 42.0}, "LAK": {"100 T nm": 1.2, "1000 T nm": 40.0}, "HSE06": {"100 T nm": 0.98, "1000 T nm": 35.0}, "r²SCAN with spin–orbit coupling": {"100 T nm": 1.2, "1000 T nm": 42.0}}, "longitudinal_mean": {"r²SCAN": {"100 T nm": 0.35, "1000 T nm": 11.0}, "PBEsol": {"100 T nm": 0.4, "1000 T nm": 12.0}, "LAK": {"100 T nm": 0.32, "1000 T nm": 11.0}, "HSE06": {"100 T nm": 0.26, "1000 T nm": 9.6}, "r²SCAN with spin–orbit coupling": {"100 T nm": 0.38, "1000 T nm": 13.0}}, "in_r²SCAN_at_100_T_nm": {"field along x": {"current along x": 0.3, "current along y": 2.5, "current along z": 0.5}, "field along y": {"current along x": 0.93, "current along y": 0.57, "current along z": 0.73}, "field along z": {"current along x": 0.64, "current along y": 1.9, "current along z": 0.17}}}, "Fermi_surface": {"r²SCAN": {"rho_lambda_1e-16_ohm_m2": {"xx": 33.1, "xz": 10.1, "yy": 70.7, "zx": 10.1, "zz": 28.4, "mean": 34.3}, "mean_speed_1e5_m_s": 3.55, "ballistic_conductance_1e15_S_m2": {"(001)": 0.271, "(100)": 0.226, "(010)": 0.138, "(110)": 0.221, "(101)": 0.203, "(011)": 0.261, "(111)": 0.2}}, "PBEsol": {"rho_lambda_1e-16_ohm_m2": {"xx": 32.9, "xz": 9.86, "yy": 68.3, "zx": 9.86, "zz": 28.7, "mean": 34.3}, "mean_speed_1e5_m_s": 3.21, "ballistic_conductance_1e15_S_m2": {"(001)": 0.268, "(100)": 0.227, "(010)": 0.14, "(110)": 0.221, "(101)": 0.203, "(011)": 0.259, "(111)": 0.2}}, "LAK": {"rho_lambda_1e-16_ohm_m2": {"xx": 32.5, "xz": 10.2, "yy": 74.3, "zx": 10.2, "zz": 28.0, "mean": 33.9}, "mean_speed_1e5_m_s": 3.77, "ballistic_conductance_1e15_S_m2": {"(001)": 0.275, "(100)": 0.231, "(010)": 0.136, "(110)": 0.225, "(101)": 0.205, "(011)": 0.266, "(111)": 0.202}}, "HSE06": {"rho_lambda_1e-16_ohm_m2": {"xx": 34.5, "xz": 11.1, "yy": 70.1, "zx": 11.1, "zz": 31.2, "mean": 36.0}, "mean_speed_1e5_m_s": 4.22, "ballistic_conductance_1e15_S_m2": {"(001)": 0.253, "(100)": 0.217, "(010)": 0.137, "(110)": 0.212, "(101)": 0.189, "(011)": 0.245, "(111)": 0.186}}, "r²SCAN with spin–orbit coupling": {"rho_lambda_1e-16_ohm_m2": {"xx": 33.7, "xz": 10.4, "yy": 89.0, "zx": 10.4, "zz": 28.1, "mean": 35.4}, "mean_speed_1e5_m_s": 3.66, "ballistic_conductance_1e15_S_m2": {"(001)": 0.27, "(100)": 0.221, "(010)": 0.119, "(110)": 0.215, "(101)": 0.198, "(011)": 0.26, "(111)": 0.196}}}, "at_0_K": {"Hall_coefficient_1e-10_m3_C": {"r²SCAN": {"equal_mean_free_paths": {"xx": 6.69, "xz": 0.314, "yy": -1.81, "zx": 0.713, "zz": 7.62, "mean": 4.17}, "equal_relaxation_times": {"xx": 0.244, "xz": 3.85, "yy": -11.9, "zx": 2.63, "zz": -2.57, "mean": -4.75}}}, "largest_change_of_a_component_with_finer_meshes_and_sheets_in_r²SCAN": {"equal_mean_free_paths": {"1e-10_m3_C": 0.019, "percent_of_the_largest_component": 0.2}, "equal_relaxation_times": {"1e-10_m3_C": 0.028, "percent_of_the_largest_component": 0.2}}}, "copper_calculated_likewise": {"Hall_coefficient_at_295_K_1e-10_m3_C": {"with_the_phonons'_scattering": {"r²SCAN": -0.399, "PBEsol": -0.389, "RPBE": -0.477}, "equal_mean_free_paths": {"r²SCAN": -0.357, "PBEsol": -0.358, "LAK": -0.35, "HSE06": -0.375}, "equal_relaxation_times": {"r²SCAN": -0.452, "PBEsol": -0.453, "LAK": -0.444, "HSE06": -0.472}}, "transverse_magnetoresistance_at_100_T_nm_percent": {"r²SCAN": 0.027, "PBEsol": 0.027, "LAK": 0.027, "HSE06": 0.028}}, "structure_in_r²SCAN": {"conventional_cell": {"lengths_A": [5.2436, 17.6941, 5.202], "angles_deg": [90.0, 99.81, 90.0]}, "primitive_vectors_A": [[2.6218, -8.847, 0.0], [2.6218, 8.847, 0.0], [-0.8864, 0.0, 5.1259]], "fractional_sites": [["W", 0.0001, 0.0001, 0.9998], ["W", 0.7975, 0.5243, 0.6635], ["W", 0.5243, 0.7975, 0.6635], ["Al", 0.4862, 0.4862, 0.8405], ["Al", 0.843, 0.843, 0.4791], ["Al", 0.057, 0.2933, 0.7764], ["Al", 0.2933, 0.057, 0.7764], ["Al", 0.0648, 0.533, 0.4128], ["Al", 0.533, 0.0648, 0.4128], ["Al", 0.9411, 0.6918, 0.1873], ["Al", 0.6918, 0.9411, 0.1873], ["Al", 0.2588, 0.4126, 0.303], ["Al", 0.4126, 0.2588, 0.303], ["Al", 0.2175, 0.7168, 0.9213], ["Al", 0.7168, 0.2175, 0.9213]]}, "notes_on_the_results": {"doubts": ["The mean Hall coefficient's sign depends on the scattering: r²SCAN's for equal paths is the opposite of that for equal times, and so may be wrong.", "In r²SCAN its ρλ differs 3.5-fold between directions, so a polycrystal's Hall coefficient can lie far from this mean."]}, "run_times": ["r²SCAN relaxation of the crystal, with a search for lower electronic states, in our DFT code (15 atoms): 1,131 s on 32 vCPUs (AMD EPYC 9755).", "r²SCAN Fermi sheets at 295 K, with their orbits in a magnetic field, in our DFT code (15 atoms): 227 s on 16 vCPUs (Intel Xeon).", "r²SCAN Fermi sheets at 0 K, with their orbits in a magnetic field, in our DFT code, 2 runs (15 atoms): 87 to 486 s each on 16 vCPUs (AMD EPYC 9755, Intel Xeon).", "PBEsol Fermi sheets at 295 K, with their orbits in a magnetic field, in our DFT code (15 atoms): 188 s on 16 vCPUs (Intel Xeon).", "LAK Fermi sheets at 295 K, with their orbits in a magnetic field, in our DFT code (15 atoms): 135 s on 16 vCPUs (AMD EPYC).", "HSE06 Fermi sheets at 295 K, with their orbits in a magnetic field, in our DFT code (15 atoms): 305 s on 16 vCPUs (AMD EPYC).", "r²SCAN with spin–orbit coupling Fermi sheets at 295 K, with their orbits in a magnetic field, in our DFT code (15 atoms): 353 s on 16 vCPUs (AMD EPYC)."]}